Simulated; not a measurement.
{"property": "migration barrier of a dopant or an impurity", "host": "TiO2", "host_structure": "anatase", "guest": "Au", "defect": "interstitial Au", "charge": 3, "unpaired_electrons": 0, "choice_of_charge": "A rough first look in r²SCAN tried the charges +3, +1 and −1, and set aside −1, for which it had no lowest form that held its carriers. This one was taken as the lowest of the rest over part of the gap. It needn't be the stable one at a given Fermi level.", "definition": "The highest point of the lowest path that was found on which the guest can travel without end in at least one direction, counted from the defect's lowest form (a form is a relaxed local minimum), at a fixed charge and spin. As for diffusion in equilibrium, the path needn't pass through that form, though a guest that starts there has to get out of it first. The guest may take a host atom's site while that atom stays beside it (within 3.3 Å for the lowest form, unless the path has a lower one, and about 4.7 Å on the way, or 0.3 Å more in the larger cell). It leaves out the energy to form the defect, and any trapping at others.", "method": "Plane-wave PAW DFT in our DFT code, on the host's r²SCAN lattice, with the supercell fixed and all atoms free. Forms were relaxed from many starts and joined by climbing-image elastic bands, in r²SCAN at 420 eV, in 96 sites with one mean-value k-point. The search then went on from its low forms and hops in 216 sites with one mean-value k-point. In all it took 76 relaxations and 41 bands in r²SCAN. r²SCAN's barrier is from single points on the deciding structures, at 520 eV with 2×2×2 k-points. HSE06's adds to each of those the change from r²SCAN to HSE06 in the 96-site cell, where both relaxed the forms and the bands. HSE06 had no search of its own. The barrier has no spin polarisation. Single points at 420 eV, with the searches' k-points, then tested the lowest form and the highest saddle against r²SCAN's triplet and, if that lay under 2.5 eV above, against a start with opposite spins. Warnings about magnetism can come from those. A charged cell has a uniform background, and no correction, which would nearly cancel in a barrier. There is no zero-point, thermal, spin–orbit or added dispersion term.", "known_errors": "Against measured barriers of interstitials, r²SCAN missed 13 in covalent semiconductors, mostly silicon, by 0.11 eV on average (at worst 0.75 too low); 5 of H, Li and He in TiO₂, SnO₂ and In₂O₃ by 0.42 eV on average (at worst 1.15 too low); and 10 loosely measured ones, most in nitrides, by 0.43 eV on average (at worst 1.15 too low). HSE06 did about as well. None was of a halogen or in HfO₂, ZrO₂ or Al₂O₃, and a measured barrier can include trapping or be along a harder direction. The search can miss a lower form or path. A second one, with other random starts and twice the effort, moved 3 of 97 barriers by over 0.1 eV. VASP, on the same structures, came within 0.02 eV of 18 r²SCAN barriers of closed-shell defects in hosts with a gap, on average, and 0.11 at worst.", "migration_barrier_eV": {"r2SCAN": 1.78, "HSE06": 1.87}, "r2SCAN_barrier_is_for_travel": "in all three dimensions", "directions": {"about": "These are r²SCAN's as relaxed, and those by extent count from form A. Directions and planes are in the conventional cell, and stand for their equivalents, which together may span more dimensions than one path does. All but the lowest had a lighter search, and so are upper bounds.", "r2SCAN_barriers_by_extent_of_travel_eV": {"in all three dimensions": 1.78}}, "path": {"about": "Structures and energies here are r²SCAN's as relaxed, before the final single points, and energies count from form A. A letter stands for all of a form's copies by symmetry, and a hop may be taken either way. Up to five of the lowest forms are listed, with those on the path. Other atoms than those named may lie well off their sites.", "forms": {"A": {"r2SCAN_energy_eV": 0.0, "is": "Au between the sites. Nearest to the guest are 4 O at 1.99 Å."}, "B": {"r2SCAN_energy_eV": 1.38, "is": "Au between the sites. Nearest to the guest are 4 O at 1.95 to 2.02 Å."}, "C": {"r2SCAN_energy_eV": 1.88, "is": "Au 0.8 Å from a site of Ti, with a displaced Ti atom 3.0 Å from it. Nearest to the guest are 4 O at 1.92 to 2.01 Å."}, "D": {"r2SCAN_energy_eV": 1.97, "is": "Au on a site of Ti, with a displaced Ti atom 2.8 Å from it. Nearest to the guest are 4 O at 1.93 to 2.01 Å."}, "E": {"r2SCAN_energy_eV": 2.28, "is": "Au between the sites. Nearest to the guest are 4 O at 2.03 Å and 2 O at 2.37 Å."}}, "hops": [{"hop": 1, "between": ["A", "B"], "largest_moves": "Au by 1.5 Å", "r2SCAN_energies_along_it_eV": [0.0, 0.92, 1.78, 1.51, 1.38], "is_the_highest": true, "its_moments_or_occupations_change_on_the_way": true}], "a_sequence_of_hops_that_repeats": [1, 1], "at_the_highest_saddle": "Nearest to the guest are 4 O at 1.94 to 2.19 Å and 1 O at 2.40 Å."}, "r2SCAN_as_relaxed_by_sites_in_the_supercell_eV": {"96": 1.77, "216": 1.77, "96, for the larger cell's form and saddle": 1.77}, "structures": {"about": "The cells are the host's r²SCAN ones. The atoms are those within 4.5 Å of the guest, in Å from it, as r²SCAN relaxed them. The saddle needn't lie beside the lowest form.", "space_group": "I4_1/amd (141)", "conventional_cell_ang": [[3.778, 0.0, 0.0], [0.0, 3.778, 0.0], [0.0, 0.0, 9.583]], "supercell_ang": [[0.0, 11.334, -9.583], [-11.334, 0.0, -9.583], [-11.334, 0.0, 9.583]], "lowest_form": ["Au 0.00 0.00 0.00", "O 1.97 0.00 0.23", "O 0.00 -1.97 -0.23", "O -1.97 0.00 0.23", "O 0.00 1.97 -0.23", "O 0.00 0.00 -2.81", "O 0.00 0.00 2.81", "Ti 2.06 2.05 0.00", "Ti -2.06 2.05 0.00", "Ti 2.06 -2.06 0.00", "Ti -2.06 -2.06 0.00", "Ti 0.00 1.94 -2.47", "Ti 0.00 -1.95 -2.47", "Ti 1.94 0.00 2.47", "Ti -1.95 0.00 2.47", "O -1.87 1.93 -1.95", "O 1.87 1.93 -1.95", "O 1.93 1.87 1.95", "O -1.93 1.87 1.95", "O 1.87 -1.93 -1.95", "O -1.87 -1.93 -1.95", "O 1.93 -1.87 1.95", "O -1.93 -1.87 1.95", "O 1.94 3.83 0.41", "O -1.94 3.83 0.41", "O -3.83 1.94 -0.41", "O 3.83 1.94 -0.41", "O 1.94 -3.84 0.41", "O 3.83 -1.94 -0.41", "O -3.83 -1.94 -0.41", "O -1.94 -3.84 0.41"], "highest_saddle": ["Au 0.00 0.00 0.00", "O 0.01 1.29 -1.44", "O 0.03 -0.85 1.78", "O 1.90 -0.53 -0.58", "O -2.03 -0.57 -0.60", "O -1.80 1.24 1.00", "O 2.01 1.30 1.05", "Ti -2.10 -0.68 1.53", "Ti 2.12 -0.64 1.56", "Ti -2.11 1.40 -1.09", "Ti 2.11 1.44 -1.06", "O 0.00 -2.44 -1.37", "O -1.98 -2.48 0.99", "O 2.01 -2.47 0.98", "Ti -1.93 -2.55 -1.01", "Ti 1.92 -2.58 -1.00", "O 0.03 3.16 1.81", "Ti 0.02 1.31 -3.47", "O -1.92 3.17 -0.57", "O 1.92 3.20 -0.57", "O -1.92 1.33 -2.98", "O 1.93 1.35 -2.97", "O 0.01 -0.59 -3.77", "Ti 0.00 -0.61 3.87", "Ti -1.85 3.17 1.43", "O -1.90 -0.61 3.41", "O 1.93 -0.60 3.42", "Ti 1.93 3.16 1.45", "Ti 0.00 -2.49 -3.36", "O 3.87 1.30 -1.39", "O -3.86 -0.56 1.85", "O -1.89 -2.51 -2.97", "O 1.90 -2.51 -2.96", "O -3.87 1.34 -1.40", "O 3.88 -0.62 1.85", "O 0.01 1.28 4.19"]}, "warnings_in_any_run_including_those_set_aside": {"cutoff_below_recommended": "The cutoff of 420 eV is below the recommended 500 eV.", "changed_orbitals": "An atom's p, d or f electrons moved to other orbitals or atoms between two SCF runs.", "barrier_in_doubt": "The path is highest at an end point, so it has no barrier, to the accuracy of force_tolerance.", "neb_electronic_states": "The barrier may be based on energies from two different electronic states.", "neb_end_point": "The first end point is at least 1.357 eV higher than another geometry on the same side of the energy maximum, so the barrier from this end point is underestimated.", "lost_moment": "An atom or the cell lost its initial magnetic moment."}, "run_times": ["a first look at one charge, with several r²SCAN relaxations side by side, in our DFT code (97 atoms): 381 s on 16 vCPUs (AMD EPYC).", "a stretch of the search, which is many r²SCAN relaxations and elastic bands, in our DFT code, 2 runs (97 to 217 atoms): 1,966 to 6,214 s each on 16 vCPUs (AMD EPYC).", "r²SCAN single point, in our DFT code, 2 runs (97 atoms): 24 to 59 s each on 16 vCPUs (AMD EPYC).", "r²SCAN single point, at the higher cutoff and on the finer mesh, in our DFT code, 2 runs (217 atoms): 160 to 236 s each on 16 vCPUs (AMD EPYC).", "relaxations in r²SCAN and then in HSE06, in our DFT code (97 atoms): 131 s on 16 vCPUs (AMD EPYC).", "elastic bands in r²SCAN and then in HSE06, with their ends' relaxations, in our DFT code (97 atoms): 470 s on 16 vCPUs (AMD EPYC).", "HSE06 single point, in our DFT code (97 atoms): 65 s on 16 vCPUs (AMD EPYC).", "r²SCAN single points that test a closed shell against spin-polarised states, in our DFT code (217 atoms): 471 s on 16 vCPUs (AMD EPYC).", "r²SCAN and HSE06 single points that test a closed shell against spin-polarised states, in our DFT code, 2 runs (97 atoms): 304 to 307 s each on 16 vCPUs (AMD EPYC)."]}